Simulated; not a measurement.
{"formula": "Ca3Mg2Cu2Sb4", "space_group": "P-3m1", "property": "relaxed structure and formation energy", "method": {"name": "r²SCAN+rVV10", "program": "dft", "known_error": "On compounds with a large volume per atom in our tests, it missed measured formation enthalpies by 0.06 eV per atom and volumes by 1.7% on average. Its competing phases and elements may have used one too. Put on one zero, their energies agreed within 0.13 meV per atom in nine of ten, but about one magnetic run in fifty ended in another state."}, "notes": ["A learned potential took the relaxation's first steps, and DFT finished it. No distortion of lower symmetry was looked for, except any that an order of spins or orbitals brings, so the crystal may be unstable against one.", "The values with spin–orbit coupling rest on a further run, with no atom moved. All the others leave it out.", "The hull is built from a list of measured and predicted phases of these elements, in the same method. Most of those were relaxed by a learned potential and then loosely by DFT, which in a few left the potential's cell as it was.", "In our tests the cohesive energies of 22 transition metals missed by 0.4 eV per atom on average, and a compound carries its elements' errors in proportion.", "A label such as Ca1 counts that element's sites, in the structure's order.", "Our list of phases has no other structure of this formula, so none was compared.", "With spin–orbit coupling a gap in r²SCAN+rVV10 is usually too narrow, so it needn't be nearer the real one than the gap without."], "caution": "Some of these results are doubtful; see the notes after them.", "structure": {"cell": {"a": 4.508, "c": 15.697}, "sites": [["Ca", "1a", 0, 0, 0], ["Ca", "2c", 0, 0, 0.2564], ["Mg", "2d", "1/3", "2/3", 0.4381], ["Cu", "2d", "1/3", "2/3", 0.8702], ["Sb", "2d", "1/3", "2/3", 0.1278], ["Sb", "2d", "1/3", "2/3", 0.6244]], "relaxed_in": "r²SCAN+rVV10", "before_relaxation": {"source": "a calculated one from the Alexandria database", "space_group": "P-3m1", "cell": {"a": 4.557, "c": 15.824}, "sites": [["Ca", "1a", 0, 0, 0], ["Ca", "2c", 0, 0, 0.2566], ["Mg", "2d", "1/3", "2/3", 0.4382], ["Cu", "2d", "1/3", "2/3", 0.8698], ["Sb", "2d", "1/3", "2/3", 0.1278], ["Sb", "2d", "1/3", "2/3", 0.6249]]}}, "values": {"formation_energy_eV_per_atom": -0.815, "energy_above_hull_meV_per_atom": 13, "cohesive_energy_eV_per_atom": 3.52, "band_gap_eV": 0.32, "gap_is_direct": false, "least_direct_gap_eV": 1.13, "density_g_per_cm3": 4.71, "volume_Å3_per_atom": 25.11, "magnetic_order": "none", "formation_energy_with_spin_orbit_eV_per_atom": -0.814, "band_gap_with_spin_orbit_eV": 0.18, "least_direct_gap_with_spin_orbit_eV": 0.99, "dimensions_of_bonding": 3, "is_polar": false, "nearest_neighbours_Å": {"Cu–Sb": 2.6, "Mg–Sb": 2.78, "Ca–Sb": 3.21}, "neighbours": {"Ca1": "6 Sb at 3.29 Å and 6 Cu at 3.31 Å", "Ca2": "6 Sb (3 at 3.21 and 3 at 3.29 Å) and 3 Cu at 3.27 Å", "Mg": "4 Sb (3 at 2.78 and 1 at 2.92 Å) and 3 Mg at 3.25 Å", "Cu": "3 Sb at 2.60 Å and 6 Ca (3 at 3.27 and 3 at 3.31 Å)", "Sb1": "3 Cu at 2.60 Å and 6 Ca at 3.29 Å", "Sb2": "4 Mg (3 at 2.78 and 1 at 2.92 Å) and 3 Ca at 3.21 Å"}, "shortest_distances_of_other_pairs_Å": {"Ca–Mg": 3.86}, "lowest_mixture_of_other_formulas": [{"formula": "CaCuSb", "space_group": "P6_3/mmc", "share_of_atoms": 0.545, "formation_energy_eV_per_atom": -0.785, "structure_is_from": "the Materials Project"}, {"formula": "CaMg2Sb2", "space_group": "P-3m1", "share_of_atoms": 0.455, "formation_energy_eV_per_atom": -0.881, "structure_is_from": "the Materials Project"}], "energy_above_that_mixture_meV_per_atom": 13}, "notes_on_the_results": {"notes": ["With a gap as narrow as this crystal's, r²SCAN+rVV10 can put the wrong valley lowest, as it does in Ge.", "The formation energy is relative to fcc Ca, hcp Mg, fcc Cu and rhombohedral Sb.", "No moments survive from a start with parallel spins.", "The band gap is indirect, from Γ to M. The least direct gap lies at Γ.", "In r²SCAN+rVV10, a gap as narrow as this crystal's is often half the real one, or less."]}, "run_times": {"relaxation_and_ground_state": ["The learned potential PET-MAD, first guess at the structure, which DFT may not use (11 atoms): 14 s on 4 vCPUs (AMD EPYC).", "r²SCAN+rVV10 single point, 6 runs (11 atoms): from 9 s (72 k-points, light settings) to 21 s (256 k-points) on 4 vCPUs (AMD EPYC), summing to 83 s.", "r²SCAN+rVV10 relaxation (11 atoms, 98 k-points, 5 steps): 11 s on 16 vCPUs (AMD EPYC).", "r²SCAN+rVV10 single point with band energies (11 atoms, 98 k-points, bands at 69 k-points): 10 s on 16 vCPUs (AMD EPYC).", "r²SCAN+rVV10 single point with band energies (11 atoms, 98 k-points, bands at 11 k-points): 17 s on 4 vCPUs (AMD EPYC).", "r²SCAN+rVV10+SOC single point with band energies, 2 runs (11 atoms, 72 k-points): 12 s (with a search for the band edges over many further k-points) and 16 s (bands at 8 k-points) on 16 vCPUs (AMD EPYC).", "Together these used 21 vCPU-minutes."]}}